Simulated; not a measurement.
{"formula": "CsPbVBr6", "space_group": "C2", "property": "relaxed structure and formation energy", "method": {"name": "r²SCAN+U+rVV10 (U = 1 eV on V)", "program": "dft", "known_error": "On oxides and halides with a U in our tests, it missed measured formation enthalpies by 0.03 eV per atom and volumes by 2% on average. Its competing phases and elements may have used any of our builds. Put on one zero, their energies agreed within 0.13 meV per atom in nine of ten, but about one magnetic run in fifty ended in another state."}, "notes": ["A learned potential took the relaxation's first steps, and DFT finished it. No distortion of lower symmetry was looked for, except any that an order of spins or orbitals brings, so the crystal may be unstable against one.", "The values with spin–orbit coupling rest on a further run, with no atom moved and the spins started along c. All the others leave it out. In our tests on four compounds of Pb, formation energies lay 0.12 eV per atom below measured enthalpies on average without the coupling, and 0.03 below with it.", "The hull is built from a list of measured and predicted phases of these elements, in the same method. Most of those were relaxed by a learned potential and then loosely by DFT, which in a few left the potential's cell as it was.", "The energies of the metals with a U, and of O₂, F₂ and Cl₂, each have a shift that is fitted to measured formation enthalpies.", "A label such as Br1 counts that element's sites, in the structure's order.", "The formation energy is relative to bcc Cs, fcc Pb, V's fitted energy and solid Br₂.", "Our list of phases has no other structure of this formula, so none was compared.", "In our tests on five chlorides and bromides, the gap in r²SCAN with a U was up to 1.5 eV too narrow.", "r²SCAN+U+rVV10 can choose the wrong magnetic order, or give one to a crystal that really has none.", "With a U, an order of the d orbitals can distort a crystal far more than it really does."], "caution": "Some of these results are doubtful; see the notes after them.", "values": {"formation_energy_eV_per_atom": -1.234, "energy_above_hull_meV_per_atom": 79, "band_gap_eV": 1.12, "gap_is_direct": true, "least_direct_gap_eV": 1.12, "density_g_per_cm3": 4.08, "volume_Å3_per_atom": 39.41, "magnetic_order": "ferromagnetic", "kind_of_order_is_decided_in_this_method": false, "net_moment_μB_per_formula_unit": 2.0, "formation_energy_with_spin_orbit_eV_per_atom": -1.201, "band_gap_with_spin_orbit_eV": 1.1, "dimensions_of_bonding": 3, "is_polar": true, "nearest_neighbours_Å": {"V–Br": 2.56, "Pb–Br": 3.0, "Cs–Br": 3.55}, "neighbours": {"Cs": "6 Br (4 at 3.55 and 2 at 3.56 Å) [CsBr₆ octahedron, angles 80 to 106°]", "Pb": "6 Br at 3.00 Å [PbBr₆ octahedron, angles 74 to 98°]", "V": "6 Br (4 at 2.56 and 2 at 2.57 Å) [VBr₆ octahedron]", "Br1": "1 V at 2.57 Å, 1 Pb at 3.00 Å (V–Br–Pb 98°) and 1 Cs at 3.56 Å", "Br2": "1 V at 2.56 Å, 1 Pb at 3.00 Å (V–Br–Pb 98°) and 1 Cs at 3.55 Å", "Br3": "1 V at 2.56 Å, 1 Pb at 3.00 Å (V–Br–Pb 98°) and 1 Cs at 3.55 Å"}, "lowest_mixture_of_other_formulas": [{"formula": "Cs3V2Br9", "space_group": "P6_3/mmc", "share_of_atoms": 0.518, "formation_energy_eV_per_atom": -1.555, "structure_is_by_analogy": true}, {"formula": "PbBr2", "space_group": "Pnma", "share_of_atoms": 0.333, "formation_energy_eV_per_atom": -1.055, "structure_is_from": "the Materials Project"}, {"formula": "VBr3", "space_group": "P-1", "share_of_atoms": 0.148, "formation_energy_eV_per_atom": -1.048, "structure_is_by_analogy": true}], "energy_above_that_mixture_meV_per_atom": 79}, "structure": {"cell": {"a": 7.213, "b": 12.746, "c": 7.717, "beta": 90.41}, "sites": [["Cs", "2a", 0, 0, 0], ["Pb", "2b", 0, 0.3361, 0.5], ["V", "2b", 0, 0.6668, 0.5], ["Br", "4c", 0.13, 0.524, 0.3003], ["Br", "4c", 0.1441, 0.8055, 0.302], ["Br", "4c", 0.2108, 0.171, 0.3059]], "relaxed_in": "r²SCAN+U+rVV10 (U = 1 eV on V)", "before_relaxation": {"source": "a calculated one from the Alexandria database", "space_group": "P312", "cell": {"a": 7.419, "c": 7.867}, "sites": [["Cs", "1a", 0, 0, 0], ["Pb", "1d", "1/3", "2/3", 0.5], ["V", "1f", "2/3", "1/3", 0.5], ["Br", "6l", 0.393, 0.0472, 0.6922]]}}, "notes_on_the_results": {"notes": ["The crystal's relaxation began in space group P312 with 9 atoms in the primitive cell, and didn't keep that symmetry.", "Through its 6 Br, Pb shares edges with 3 V. Through its 6 Br, V shares edges with 3 Pb. That count leaves out Cs.", "The magnetic order is undecided, since the lowest states are too close to rank with confidence. The spins lie 7.2 Å or more apart and hardly couple, so they would be paramagnetic at all but the lowest temperatures.", "Occupations of the d shells' natural orbitals, out of 1 for each spin, with U = 1 eV on V: V, majority 0.99 × 2, 0.31, 0.30, 0.15 and minority 0.23 × 2, 0.08, 0.06 × 2.", "The electrons with a U may settle in several states, and this is the lowest that a search found in this cell. The orbitals with a U have less symmetry than the starting structure, and the atoms were free to follow.", "The band gap is direct, at a point near k = (0.17, 0, 0.49). Both edges of the gap belong to the majority spin. The conduction bands are as low at Γ, to within 0.01 eV. Here k is in the reciprocal axes of the conventional cell."]}, "run_times": {"relaxation_and_ground_state": ["The learned potential PET-OMat, first guess at the structure, which DFT may not use (9 atoms): 7 s on 4 vCPUs (AMD EPYC).", "r²SCAN+U+rVV10 single point, 13 runs (9 atoms): from 16 s (3×3×3 k-mesh, spin-polarised, light settings) to 85 s (36 k-points, spin-polarised) on 4 vCPUs (Intel Xeon), summing to 7.9 min.", "r²SCAN+U+rVV10 single point, 7 runs (spin-polarised, light settings): from 17 s (18 atoms, 18 k-points) to 48 s (36 atoms, 12 k-points) on 16 vCPUs (Intel Xeon), summing to 3.0 min.", "r²SCAN+U+rVV10 search for the lowest filling of the orbitals, 3 runs (9 atoms, spin-polarised, light settings): from 35 s to 5.9 min (both of those: 8 k-points) on 4 vCPUs (Intel Xeon), summing to 9.7 min.", "r²SCAN+U+rVV10 relaxation, 5 runs (spin-polarised): from 15 s (9 atoms, 36 k-points, 2 steps) to 68 s (18 atoms, 54 k-points, 2 steps) on 16 vCPUs (Intel Xeon), summing to 3.1 min.", "r²SCAN+U+rVV10 single point with band energies, 3 runs (9 atoms, spin-polarised): from 17 s (3×3×3 k-mesh, bands at 19 k-points) to 24 s (108 k-points, bands at 69 k-points) on 16 vCPUs (Intel Xeon), summing to 59 s.", "r²SCAN+U+rVV10+SOC single point with band energies (9 atoms, 3×3×3 k-mesh, bands at 19 k-points): 49 s on 16 vCPUs (Intel Xeon).", "Together these used 3.3 vCPU-hours."]}}